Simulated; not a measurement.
{"material": "Ga2O3: its faces' surface energies, its particles' shapes, and the sizes at which its phases cross", "method": "Worked out from our plane-wave PAW calculations of free films in VASP 6.6.1, whose r²SCAN+rVV10 structures were searched with the learned potential PET-MAD. The other functionals are single points on those. One-shot HSE06 is HSE06's energy and levels on r²SCAN+rVV10's orbitals, without self-consistency. A face's surface energy is the mean of its film's two sides, from the thickest film over 1.15 nm that kept its phase, and the lowest of its endings and cells, of which a larger bare one has to gain 0.025 J/m². A polar face counts only with ions that cancel most of its bound charge. A film's energy is its crystal's plus twice its lowest face's, and a particle's is its crystal's plus that of its Wulff shape over the listed faces alone. Phases are compared at equal numbers of cations, and a size is the thickness, or the diameter of a sphere, at the β (C2/m) phase's density. This leaves out edges, surface stress, vibrations, strain, substrates and grain boundaries, and is only rough under about 2 nm. Water's chemical potential is counted from a free molecule's energy at 0 K, and is more negative when it's hotter or drier. 51 of the 51 planned films had ended, and a face isn't listed if all its films left their phase or lost their gap, or if it's polar and none has such ions. A film that is held by symmetry leaves its phase when let go. A method that lacks any face gives no crossing.", "known_errors": ["r²SCAN+rVV10's bare surface energies, as means over Wulff shapes, against 17 measured on oxides, nearly all by calorimetry on powders: 28% off on average (our mark is 25%), and 7 are too large in size; the changes between them are 79% off (mark 50%), and 37 of 49 go the right way. This missed our marks. The measurements disagree too: monoclinic ZrO2 has 3.45 J/m² by its heat of solution (Radha et al., 2009), and 1.93 by that of adsorbing water (Drazin and Castro, 2015).", "r²SCAN+rVV10's shifts of the outer atoms, against 18 from diffraction on TiO2, Al2O3, MgO and ZnO: 64% off on average (our mark is 40%), and 12 are too large in size; 16 of 18 have the right sign. This missed our marks.", "r²SCAN+rVV10's adsorption energies of water, with no vibrations, against 10 heats measured on oxides' powders: 39% off on average (our mark is 25%), and 10 are too large in size; the changes between them are 59% off (mark 50%), and 26 of 33 go the right way. This missed our marks.", "r²SCAN+rVV10's adsorption energies of water and ammonia, with no vibrations, against 6 from thermal desorption off single faces of TiO2 and MgO: 24% off on average (our mark is 25%), and 5 are too large in size; the changes between them are 40% off (mark 50%), and 6 of 6 go the right way. This met our marks.", "r²SCAN+rVV10's surface energies with water, against 7 measured on powders: 62% off on average (our mark is 25%), and 0 are too large in size; the changes between them are 92% off (mark 50%), and 13 of 17 go the right way. This missed our marks.", "r²SCAN+rVV10's crossing sizes for bare spheres, from each phase's mean surface energy and with no allowance for its own shape or density, against the 3 under which HfO2 and ZrO2 are found tetragonal and TiO2 as anatase: HfO2 0.5 nm against 3.7 nm; ZrO2 has the same phase lower at every size, against 24 nm; TiO2 has the same phase lower at every size, against 13 nm (our mark is twofold). This missed our marks.", "A search with twice the effort, from another seed, found a lower form, by over 0.02 J/m², in 0 of 40 bare films that keep their phase. The largest gain was 0.00 J/m², or 0% of their mean surface energy.", "The records give the forms so found, but a film with no such start may have missed as much.", "In PBEsol, Quantum ESPRESSO's energies for each area differ from VASP's by 1.1% on average, in 82 of our bare films.", "On average over the 11 of our bare Ga2O3 films that had both, one-shot HSE06 differs from self-consistent HSE06 by 0.3% in the energy for each area, +0.09 eV (+1.2%) in the ionisation energy and +0.02 eV (+0.5%) in the gap.", "A search with twice the effort, from another seed, found a lower form, by over 0.02 J/m², in 3 of 34 films with an ending or moved ions that keep their phase. The largest gain was 0.09 J/m², or 8% of their mean surface energy.", "The records give the forms so found, but a film with no such start may have missed as much.", "r²SCAN+rVV10 puts the α (corundum, R-3c) crystal under the β (C2/m) one, which is the phase found at room conditions, so the crossings between them are probably wrong."], "crystals": {"β (C2/m)": {"energy_over_β (C2/m)_meV_per_cation": {"r²SCAN+rVV10": 0.0, "r²SCAN": 0.0, "PBEsol": 0.0, "LDA": 0.0, "one-shot HSE06": 0.0}, "r²SCAN+rVV10_volume_per_cation_A3": 26.29}, "α (corundum, R-3c)": {"energy_over_β (C2/m)_meV_per_cation": {"r²SCAN+rVV10": -1.3, "r²SCAN": 28.6, "PBEsol": 24.7, "LDA": -6.1, "one-shot HSE06": 72.4}, "r²SCAN+rVV10_volume_per_cation_A3": 24.15}}, "bare": {"r²SCAN+rVV10_faces": {"β (C2/m)": {"(100)": {"J_per_m2": 0.89, "layers": 8, "percent_of_the_particle's_area": 41}, "(001)": {"J_per_m2": 1.6, "layers": 8, "percent_of_the_particle's_area": 15}, "(-201)": {"J_per_m2": 1.3, "layers": 10, "percent_of_the_particle's_area": 20}, "(010)": {"J_per_m2": 1.78, "layers": 12, "percent_of_the_particle's_area": 24}}, "α (corundum, R-3c)": {"(11-20)": {"J_per_m2": 1.91, "layers": 10, "percent_of_the_particle's_area": 25}, "(0001)": {"J_per_m2": 1.5, "layers": 10, "percent_of_the_particle's_area": 26}, "(01-12)": {"J_per_m2": 1.78, "layers": 14, "percent_of_the_particle's_area": 39}, "(10-10)": {"J_per_m2": 2.03, "layers": 13, "percent_of_the_particle's_area": 11}}}, "against_the_β (C2/m)_phase": {"α (corundum, R-3c)": {"films": {"r²SCAN+rVV10": "lower over a size past 100 nm", "r²SCAN": "lower at no size", "PBEsol": "lower at no size", "LDA": "lower over 28 nm"}, "particles": {"r²SCAN+rVV10": "lower over a size past 100 nm", "r²SCAN": "lower at no size", "PBEsol": "lower at no size", "LDA": "lower over 37 nm"}}}}, "with water at a chemical potential of −1.5 eV": {"r²SCAN+rVV10_faces": {"β (C2/m)": {"(100)": {"J_per_m2": 0.89, "layers": 8, "H2O_per_nm2": 0.0, "percent_of_the_particle's_area": 36}, "(001)": {"J_per_m2": 1.18, "layers": 6, "H2O_per_nm2": 5.4, "percent_of_the_particle's_area": 24, "cell": "2×1"}, "(-201)": {"J_per_m2": 1.2, "layers": 6, "H2O_per_nm2": 4.5, "percent_of_the_particle's_area": 15, "cell": "2×1"}, "(010)": {"J_per_m2": 1.52, "layers": 10, "H2O_per_nm2": 5.8, "percent_of_the_particle's_area": 26, "grooved_or_stepped": true}}, "α (corundum, R-3c)": {"(11-20)": {"J_per_m2": 1.65, "layers": 6, "H2O_per_nm2": 5.2, "percent_of_the_particle's_area": 17}, "(0001)": {"J_per_m2": 1.5, "layers": 10, "H2O_per_nm2": 0.0, "percent_of_the_particle's_area": 14}, "(01-12)": {"J_per_m2": 1.43, "layers": 8, "H2O_per_nm2": 3.8, "percent_of_the_particle's_area": 60}, "(10-10)": {"J_per_m2": 1.75, "layers": 10, "H2O_per_nm2": 4.5, "percent_of_the_particle's_area": 9, "grooved_or_stepped": true}}}, "against_the_β (C2/m)_phase": {"α (corundum, R-3c)": {"films": {"r²SCAN+rVV10": "lower over a size past 100 nm", "r²SCAN": "lower at no size", "PBEsol": "lower at no size", "LDA": "lower over 23 nm"}, "particles": {"r²SCAN+rVV10": "lower over a size past 100 nm", "r²SCAN": "lower at no size", "PBEsol": "lower at no size", "LDA": "lower over 28 nm"}}}}, "with water at a chemical potential of −1.0 eV": {"r²SCAN+rVV10_faces": {"β (C2/m)": {"(100)": {"J_per_m2": 0.78, "layers": 6, "H2O_per_nm2": 5.7, "percent_of_the_particle's_area": 27, "cell": "2×1"}, "(001)": {"J_per_m2": 0.75, "layers": 6, "H2O_per_nm2": 5.4, "percent_of_the_particle's_area": 28, "cell": "2×1"}, "(-201)": {"J_per_m2": 0.81, "layers": 6, "H2O_per_nm2": 8.9, "percent_of_the_particle's_area": 18, "cell": "2×1"}, "(010)": {"J_per_m2": 1.05, "layers": 10, "H2O_per_nm2": 5.8, "percent_of_the_particle's_area": 27, "grooved_or_stepped": true}}, "α (corundum, R-3c)": {"(11-20)": {"J_per_m2": 1.15, "layers": 6, "H2O_per_nm2": 10.3, "percent_of_the_particle's_area": 17}, "(0001)": {"J_per_m2": 1.15, "layers": 6, "H2O_per_nm2": 9.3, "percent_of_the_particle's_area": 15}, "(01-12)": {"J_per_m2": 1.09, "layers": 8, "H2O_per_nm2": 11.3, "percent_of_the_particle's_area": 48}, "(10-10)": {"J_per_m2": 1.15, "layers": 10, "H2O_per_nm2": 10.4, "percent_of_the_particle's_area": 20, "grooved_or_stepped": true}}}, "against_the_β (C2/m)_phase": {"α (corundum, R-3c)": {"films": {"r²SCAN+rVV10": "lower over 84 nm", "r²SCAN": "lower at no size", "PBEsol": "lower at no size", "LDA": "lower over 11 nm"}, "particles": {"r²SCAN+rVV10": "lower over a size past 100 nm", "r²SCAN": "lower at no size", "PBEsol": "lower at no size", "LDA": "lower over 19 nm"}}}}}